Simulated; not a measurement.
{"formula": "La2ZnIn8", "space_group": "P4/mmm", "property": "relaxed structure and formation energy", "method": {"name": "r²SCAN", "program": "dft", "known_error": "On alloys and other crystals with few anions or none in our tests, it missed measured formation enthalpies by 0.05 eV per atom and volumes by 1.5% on average. Its competing phases and elements may have used any of our builds. Put on one zero, their energies agreed within 0.13 meV per atom in nine of ten, but about one magnetic run in fifty ended in another state."}, "notes": ["A learned potential took the relaxation's first steps, and DFT finished it. No distortion of lower symmetry was looked for, except any that an order of spins or orbitals brings, so the crystal may be unstable against one.", "The hull is built from a list of measured and predicted phases of these elements, in the same method. Most of those were relaxed by a learned potential and then loosely by DFT, which in a few left the potential's cell as it was.", "The states at the Fermi level are averaged over about 0.1 eV.", "A label such as In1 counts that element's sites, in the structure's order.", "The formation energy is relative to double hcp La, hcp Zn and tetragonal In.", "Our list of phases has no other structure of this formula, so none was compared."], "structure": {"cell": {"a": 4.839, "c": 12.286}, "sites": [["La", "2g", 0, 0, 0.3083], ["Zn", "1a", 0, 0, 0], ["In", "2e", 0, 0.5, 0.5], ["In", "2h", 0.5, 0.5, 0.3074], ["In", "4i", 0, 0.5, 0.1236]], "relaxed_in": "r²SCAN", "before_relaxation": {"source": "a calculated one from the Alexandria database", "space_group": "P4/mmm", "cell": {"a": 4.877, "c": 12.338}, "sites": [["La", "2g", 0, 0, 0.3067], ["Zn", "1a", 0, 0, 0], ["In", "2e", 0, 0.5, 0.5], ["In", "2h", 0.5, 0.5, 0.3071], ["In", "4i", 0, 0.5, 0.1244]]}}, "values": {"formation_energy_eV_per_atom": -0.421, "energy_above_hull_meV_per_atom": 28, "cohesive_energy_eV_per_atom": 3.01, "band_gap_eV": 0.0, "states_at_fermi_level_per_eV_per_atom": 0.42, "unenhanced_sommerfeld_coefficient_mJ_per_K2_per_mol_of_atoms": 0.99, "density_g_per_cm3": 7.28, "volume_Å3_per_atom": 26.16, "magnetic_order": "none", "dimensions_of_bonding": 3, "is_polar": false, "nearest_neighbours_Å": {"Zn–In": 2.86, "In–In": 3.04, "La–In": 3.32}, "neighbours": {"La": "12 In (4 at 3.32, 4 at 3.38 and 4 at 3.42 Å)", "Zn": "8 In at 2.86 Å [cube]", "In1": "4 La at 3.38 Å and 8 In (4 at 3.38 and 4 at 3.42 Å) [cuboctahedron]", "In2": "8 In (4 at 3.31 and 4 at 3.38 Å) and 4 La at 3.42 Å [cuboctahedron]", "In3": "2 Zn at 2.86 Å, 7 In (1 at 3.04, 2 at 3.31 and 4 at 3.42 Å) and 2 La at 3.32 Å"}, "shortest_distances_of_other_pairs_Å": {"La–Zn": 3.79}, "lowest_mixture_of_other_formulas": [{"formula": "LaIn6", "space_group": "P4/nbm", "share_of_atoms": 0.53, "formation_energy_eV_per_atom": -0.353, "structure_is_by_analogy": true}, {"formula": "LaIn3", "space_group": "P6_3/mmc", "share_of_atoms": 0.242, "formation_energy_eV_per_atom": -0.598, "structure_is_by_analogy": true}, {"formula": "LaZn2In2", "space_group": "I4/mmm", "share_of_atoms": 0.227, "formation_energy_eV_per_atom": -0.514, "structure_is_by_analogy": true}], "energy_above_that_mixture_meV_per_atom": 28}, "notes_on_the_results": {"notes": ["The relaxed crystal is itself among the listed phases, one from Alexandria.", "No moments survive from a start with parallel spins."]}, "run_times": {"relaxation_and_ground_state": ["The learned potential PET-MAD, first guess at the structure, which DFT may not use (11 atoms): 10 s on 4 vCPUs (Intel Xeon).", "r²SCAN single point, 4 runs (11 atoms): from 7 s (32 k-points, spin-polarised) to 15 s (300 k-points) on 4 vCPUs, summing to 38 s.", "r²SCAN relaxation (11 atoms, 128 k-points, 5 steps): 13 s on 16 vCPUs (AMD EPYC).", "r²SCAN single point with band energies (11 atoms, 144 k-points, bands at 102 k-points): 18 s on 4 vCPUs (AMD EPYC).", "Together these used 7.9 vCPU-minutes."]}}